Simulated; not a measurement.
{"formula": "SrY3Fe", "space_group": "Pm-3m", "property": "Bader charges", "method": {"name": "r²SCAN, with Bader's analysis of the density", "program": "our DFT code", "known_error": "In our tests on over 100 crystals, our DFT code's and VASP's mean charges of an element differed by 0.01 e in the median, and by about 0.3 e at most, in perchlorates, where our DFT code's match a calculation with all the electrons."}, "notes": ["A Bader charge is not an oxidation state: in a salt it's usually smaller, and in an alloy it also counts how the atoms share the space.", "Our own script averages the atoms' charges, and gives any maximum of the density on a bond between two like atoms of a non-metal or metalloid to those atoms.", "Electrons between the atoms, as in an electride, count as an atom's unless the density has a maximum there.", "The remaining notes are on the crystal's structure and ground state.", "r²SCAN puts the magnetic metals Cr, Fe and Co too low in energy beside many of their compounds, so one that has been made can seem unstable, most of all where that element is among its competing phases.", "r²SCAN can give a metal moments that are too large, or that the real one lacks, and can choose the wrong order."], "structure": {"cell": {"a": 5.468}, "sites": [["Sr", "1a", 0, 0, 0], ["Y", "3c", 0, 0.5, 0.5], ["Fe", "1b", 0.5, 0.5, 0.5]], "relaxed_in": "r²SCAN", "starting_structure": "a calculated one from the Alexandria database"}, "values": {"mean_charges_e": {"Sr": 1.02, "Y": 0.77, "Fe": -3.33}, "mean_basin_volumes_Å3": {"Sr": 26.1, "Y": 29.7, "Fe": 48.2}}, "ground_state": {"method": "r²SCAN", "program": "our DFT code", "energy_above_hull_meV_per_atom": 190, "magnetic_order": "ferrimagnetic"}, "run_times": {"this_property": ["Our DFT code, r²SCAN single point with Bader charges (5 atoms, 1,024 k-points, spin-polarised): 74 s on 4 vCPUs (Intel Xeon)."]}}